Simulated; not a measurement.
{"formula": "Ni5Pt", "space_group": "Cm", "property": "electric field gradients and quadrupole couplings", "method": {"name": "r²SCAN", "program": "our DFT code", "known_error": "These runs use our DFT code's usual PAW data, as the ground state did."}, "notes": ["The gradients are for atoms at rest. Vzz is the tensor's principal value of largest size. A coupling is the size of eQVzz/h, for the isotope's tabulated quadrupole moment Q (Stone, IAEA, INDC(NDS)-0833, 2021). A site's number counts its element's sites in the structure's order.", "Spin–orbit coupling is left out, which can move the gradients at and beside Pt. In our tests it moved some heavy elements' by next to nothing, and Bi's in Bi₂Se₃ by over half.", "We haven't compared a gradient at Pt with measurement, so the known error doesn't cover it.", "The gradients are those of the magnetic state, whose order, uneven filling of the orbitals or slight distortion can give a site a gradient or an asymmetry that the structure's symmetry forbids. Where it makes a site's atoms differ, the largest is given. An NQR line leaves out the hyperfine field of that order, which would split it.", "The remaining notes are on the crystal's structure and ground state.", "r²SCAN can give a metal moments that are too large, or that the real one lacks, and can choose the wrong order."], "caution": "Some of these results are doubtful; see the notes after them.", "values": {"sites": {"Ni1": {"Vzz_1e21_V_per_m2": -1.03, "asymmetry": 0.9, "isotope": "61Ni", "quadrupole_coupling_size_MHz": 4.03, "highest_NQR_line_MHz": 2.27}, "Ni2": {"Vzz_1e21_V_per_m2": -1.23, "asymmetry": 0.26, "isotope": "61Ni", "quadrupole_coupling_size_MHz": 4.84, "highest_NQR_line_MHz": 2.45}, "Ni3": {"Vzz_1e21_V_per_m2": -1.19, "asymmetry": 0.83, "isotope": "61Ni", "quadrupole_coupling_size_MHz": 4.67, "highest_NQR_line_MHz": 2.59}, "Ni4": {"Vzz_1e21_V_per_m2": -1.23, "asymmetry": 0.95, "isotope": "61Ni", "quadrupole_coupling_size_MHz": 4.83, "highest_NQR_line_MHz": 2.76}, "Ni5": {"Vzz_1e21_V_per_m2": -1.2, "asymmetry": 0.41, "isotope": "61Ni", "quadrupole_coupling_size_MHz": 4.69, "highest_NQR_line_MHz": 2.41}, "Pt": {"Vzz_1e21_V_per_m2": -9.09, "asymmetry": 0.2, "Vzz_axis": "along b (towards a neighbouring Pt)"}}}, "structure": {"cell": {"a": 9.32, "b": 2.591, "c": 5.962, "beta": 106.33}, "sites": [["Ni", "2a", 0, 0, 0], ["Ni", "2a", 0.0489, 0, 0.5748], ["Ni", "2a", 0.343, 0, 0.6491], ["Ni", "2a", 0.3891, 0, 0.2665], ["Ni", "2a", 0.6694, 0, 0.3304], ["Pt", "2a", 0.7163, 0, 0.9209]], "relaxed_in": "r²SCAN", "starting_structure": "a calculated one from the Alexandria database"}, "ground_state": {"method": "r²SCAN", "program": "our DFT code", "energy_above_hull_meV_per_atom": 77, "magnetic_order": "ferromagnetic"}, "notes_on_the_results": {"notes": ["By Löwdin's projections in our DFT code, Pt's d orbitals hold 9.04 electrons, and dxy + dx²−y² − (dxz + dyz)/2 − dz² is +0.07, with z along the axis of Vzz. These counts move charge from anions to cations, so they compare only between sites with like neighbours, and to about 0.03 electron. A positive imbalance makes Vzz more positive, but uneven p orbitals, which aren't counted, often outweigh it.", "The gradient at Pt is what is left of large parts that cancel.", "The gradient at Ni1, Ni2, Ni3, Ni4 and Ni5 is less sure than the known error says. In our repeats of gradients over 0.3 × 10²¹ V/m² that passed our other checks, our DFT code's and VASP's sizes differed by over a quarter at 17 of 48 sites of Ni, against 4% of the sites of most other elements.", "At Ni1, Ni2, Ni3, Ni4 and Ni5, a coarser mesh of k-points may change the gradient by up to a quarter, or by 0.04 × 10²¹ V/m² where it is small.", "Where the asymmetry is near 1, Vzz's sign and axis say little.", "The remaining notes are on the crystal's structure and ground state.", "Another structure of this formula, one from Alexandria in space group Cmmm, lies 69 meV per atom below the crystal."]}, "run_times": {"this_property": ["Our DFT code, r²SCAN single point with electric field gradients (6 atoms, 6,144 k-points, spin-polarised): 6.0 min on 16 vCPUs (Intel Xeon).", "Our DFT code, r²SCAN single point with electric field gradients on a coarser k-mesh as a check (6 atoms, 2,880 k-points, spin-polarised): 94 s on 16 vCPUs (Intel Xeon).", "Our DFT code, r²SCAN single point (6 atoms, 1,536 k-points, spin-polarised): 2.8 min on 16 vCPUs (AMD EPYC).", "Together these used 2.8 vCPU-hours."]}}